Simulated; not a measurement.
{"formula": "HfNiSn", "space_group": "F-43m", "property": "the elastic constants, and the bulk, shear and Young's moduli", "method": {"name": "small strains, starting from the crystal as relaxed in vdW-DF3-opt2", "program": "VASP 6.6.1", "run_in": "vdW-DF3-opt2", "as_run": ["VASP strained the relaxed crystal, in vdW-DF3-opt2."], "in_general": "The cell is strained slightly along each independent direction, its atoms are relaxed, and the elastic constants are read from the stresses, in the ground state's own method and magnetic order. The moduli are Hill's means for a dense polycrystal at 0 K. They say how a perfect crystal gives at first, and nothing of when it yields or breaks. Our DFT code, VASP or ABINIT gives the forces and stresses, and our own scripts fit the constants to them. Outside our DFT code they also relax the atoms, and they correct VASP's stress for its cutoff."}, "notes": ["VASP strained the relaxed crystal, in vdW-DF3-opt2."], "structure": {"cell": {"a": 6.07}, "sites": [["Hf", "4a", 0, 0, 0], ["Ni", "4c", 0.25, 0.25, 0.25], ["Sn", "4b", 0.5, 0.5, 0.5]], "relaxed_in": "vdW-DF3-opt2", "starting_structure": "a calculated one from the Materials Project"}, "values": {"bulk_modulus_in_GPa": 135, "shear_modulus_in_GPa": 80, "Young's_modulus_in_GPa": 201}, "notes_on_the_results": {"notes": ["Elastic constants in GPa (atoms relaxed under strains of about 1%): C₁₁ = 252, C₁₂ = 76.1, C₄₄ = 75.3.", "A polycrystal, by Hill's mean: bulk modulus 135 GPa, shear modulus 80.2 GPa, Young's modulus 201 GPa, Poisson's ratio 0.25."]}, "run_times": {"this_calculation": ["The learned potential PET-OMat, finite-difference Hessian to precondition DFT's relaxation, 2 runs (3 atoms): 9 to 10 s each on 4 vCPUs (AMD EPYC).", "VASP, vdW-DF3-opt2 relaxation in a fixed cell for the elastic constants, 2 runs (3 atoms, 17×17×17 k-mesh, 2 steps): 7.1 min each on 16 vCPUs (AMD EPYC).", "Together these used 3.8 vCPU-hours."]}}